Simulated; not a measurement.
{"formula": "Sn4GeS5", "space_group": "I4", "property": "Pockels effect", "method": {"name": "r²SCAN perturbation theory for χ⁽²⁾, the Raman tensors, the Born charges and the vibrations at Γ, in a clamped cell at 0 K and at low optical frequency", "program": "The DFT code, with our own scripts for combining those by Veithen, Gonze and Ghosez's formula", "known_error": "The error of these figures isn't known, since our tests against measurement counted no such run."}, "notes": ["Where a cation has a lone pair, as Pb, Bi and Sn can, r²SCAN can greatly overstate the polar distortion, as it did in PbTiO₃ and Sn₂P₂S₆.", "The values leave out spin–orbit coupling."], "caution": "Some of these results are doubtful; see the notes after them.", "structure": {"cell": {"a": 9.12, "c": 5.817}, "sites": [["Sn", "8c", 0.1066, 0.2988, 0], ["Ge", "2a", 0, 0, 0.4872], ["S", "2a", 0, 0, 0.0646], ["S", "8c", 0.104, 0.2838, 0.5368]], "relaxed_in": "r²SCAN", "starting_structure": "a calculated one from the Alexandria database"}, "values": {"largest_r_pm_per_V": null, "largest_n3r_pm_per_V": null, "largest_n3r_over_the_permittivity_along_the_field_pm_per_V": null}, "ground_state": {"method": "r²SCAN", "program": "dft", "energy_above_hull_meV_per_atom": 113, "magnetic_order": "none"}, "notes_on_the_results": {"notes": ["This run failed a check, so its figures are only in these notes, as calculated, and aren't given as values. In r²SCAN the least direct gap is only 0.62 eV, under our limit of 0.7 eV, below which a response of third order depends strongly on the gap, and may not be converged.", "No r is given. A vibration at Γ is imaginary, at 56i cm⁻¹, so in r²SCAN the crystal would distort, unless zero-point motion or heat holds it. The ions' response is given only at a minimum. That vibration's kinetic energy is 61% S, 27% Ge and 12% Sn.", "The electrons' response keeps r²SCAN's own gap, which is about 0.7 eV on its k-mesh, though a mesh can miss the band edges. Their part of r doesn't rest on the vibrations, and in its own best directions reaches 23.9 pm/V. Their refractive index at low frequency is 4.965 for light polarised across c and 4.408 along it.", "The remaining notes are on the crystal's structure and ground state.", "At its size, the gap in r²SCAN is typically 20 to 40% too narrow, by our tests, and can be under half the real one."]}, "run_times": {"this_property": ["r²SCAN DFPT Raman tensors and χ⁽²⁾ with their ground state (10 atoms, 4×4×4 k-mesh, 7×7×7 k-mesh for the density and further k-points of its own for the field's response): 25 min on 16 vCPUs (AMD EPYC).", "r²SCAN DFPT Γ-point phonons, permittivity and Born charges with their ground state (10 atoms, 160 k-points, 8×8×8 k-mesh for the density and further k-points of its own for the field's response): 88 s on 16 vCPUs (AMD EPYC).", "Together these used 7.0 vCPU-hours."]}}